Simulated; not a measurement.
{"material": "ZrSi₂ on GaN(000-1)", "family": "contacts to nitride semiconductors", "design": {"semiconductor": "GaN", "face": "(000-1)", "contact": "ZrSi2"}, "name": "ZrSi₂ on GaN(000-1)", "semiconductor": "GaN", "semiconductor_face": "(000-1)", "contact": "ZrSi2", "contact_structure": "C49", "contact_space_group": "Cmcm", "spin": "none, so any magnetic order is left out", "terminating_element": null, "segregated_element": null, "method": "Periodic cells of alternating semiconductor and contact, each with two interfaces and its own orientation of the contact, which takes the strain. The learned potential PET-MAD chose each cell's endings and arrangement. Our DFT code then relaxed all but the semiconductor's middle in r²SCAN (PAW, 480 eV). A barrier joins r²SCAN's Fermi level to the bulk's HSE06 band edges through the electrostatic potential in that middle, with spin–orbit coupling in the valence edge. It is the named face's, and the interface energy is the mean of that face's and the opposite one's. The interface energy is against the bulk semiconductor and the strained contact, whose strain energy is the learned potential's, at the chemical potentials given, which are in the middle of any range that is left free, and against the pure element for any added atoms. That with no reservoir has each cell at the potentials that favour it least, of those that the two crystals allow. A relaxation has settled once its forces are under 0.12 eV/Å and the next step promises under 0.03 eV, or once they are under 0.35 eV/Å and two steps have gained under 0.03 eV.", "check_against_measurements": {"summary": "This method failed its comparison with measurements on such contacts. Against published electron barriers of 13 contacts on GaN and AlN, it was 1.16 eV off (root mean square), though studies of n-type and p-type layers differ by more than that among themselves. Within one study, the difference between two contacts was 1.00 eV off, which is worse than the 0.42 eV of predicting none. AlGaN₂, BN, most compounds and interface energies are unchecked. That comparison came before the search was made to favour stoichiometric faces, and a rerun of most of its cases was still worse than predicting none. The calculated gaps of GaN and AlN are 3.15 and 5.61 eV, against a measured 3.43 (Liu et al., MRS Proceedings) and 6.02 (Physical Review B 82, 075208, 2010). So these values are this method's, and aren't known to be a real contact's.", "properties": {}}, "notes": ["with one cell, the barrier is that of the arrangement found, and another search could give a different one", "on this polar face the barrier is rough, as the potential's slope in the semiconductor's middle is followed in a straight line to the face", "every interface is clean and at 0 K; the search lets the outer 3 to 4 Å of each crystal mix, which for a reactive metal can take up most or all of the contact, as that may be only 11 Å thick", "the search is short and can miss the lowest arrangement, and the barriers have no image lowering or band bending", "the k-mesh is shifted to leave out the zone's centre, so states at a band's very edge aren't sampled; a negative barrier means that the Fermi level lies in the band, and its size is rough", "VASP supplied the band edges' small steps from the k-mesh to the true extrema, and the spin–orbit shift", "in choosing the cells, any more or less N than a stoichiometric face has was priced at whichever end of the semiconductor's range of chemical potentials favours it least", "the search could add or remove outer atoms, so the element that meets the contact needn't be the one that usually ends this face"], "caution": "Some of these results are doubtful; see the notes after them.", "electron_barrier_eV": 0.64, "hole_barrier_eV": 2.51, "hse06_band_gap_eV": 3.15, "interface_energy_J_per_m2": 0.06, "interface_energy_with_no_reservoir_J_per_m2": 1.49, "values_are": "means over the cells", "cells_without_a_result": 0, "barrier_standard_error_eV": 0.27, "barrier_standard_error_is": "from the 0.27 eV by which such a contact's cells usually scatter", "chemical_potentials_against_the_elements_eV": {"Ga": -0.65, "N": -0.65, "Zr": -0.99, "Si": -0.5}, "cells": [{"contact_face": "(010)", "contact_strains_percent": [6.2, 2.2], "area_angstrom2": 44.0, "formula": "Ga39N45Si26Zr17", "electron_barrier_eV": 0.64, "hole_barrier_eV": 2.51, "interface_energy_J_per_m2": 0.06, "rough_electron_barrier_at_the_opposite_face_eV": -0.02, "k_mesh": [6, 4, 1], "largest_force_eV_per_angstrom": 0.056, "relaxation_settled": true, "thickest_mixed_layer_angstrom": 0.3, "contact_atoms": 43, "contact_atoms_over_3.6_angstrom_from_the_semiconductors": 27, "structure_from_the_learned_potential": {"lattice_angstrom": [[4.783, 2.761, 0.0], [-6.377, 5.523, 0.0], [1.205, -0.679, 38.523]], "species": ["Si", "Si", "Si", "Zr", "Si", "Si", "Si", "Zr", "Zr", "Si", "Si", "N", "Zr", "N", "N", "N", "N", "N", "Ga", "Ga", "Ga", "Ga", "N", "N", "N", "N", "Ga", "Ga", "Ga", "Ga", "Ga", "Ga", "N", "N", "N", "N", "N", "Ga", "Ga", "Ga", "Ga", "Ga", "N", "N", "N", "N", "N", "Ga", "Ga", "Ga", "Ga", "Ga", "N", "N", "N", "N", "N", "Ga", "Ga", "Ga", "Ga", "Ga", "N", "N", "N", "N", "N", "Ga", "Ga", "Ga", "Ga", "Ga", "N", "N", "N", "N", "N", "Ga", "Ga", "Ga", "Ga", "Ga", "N", "N", "N", "N", "N", "Ga", "Ga", "Ga", "Ga", "Zr", "N", "N", "N", "N", "N", "Zr", "Zr", "Zr", "Si", "Si", "Si", "Si", "Si", "Si", "Zr", "Zr", "Zr", "Si", "Si", "Si", "Si", "Si", "Si", "Zr", "Zr", "Zr", "Si", "Si", "Si", "Si", "Si", "Si", "Zr", "Zr", "Zr"], "cartesian_positions_angstrom": [[-1.051, 7.573, -13.975], [1.097, 4.045, -13.788], [0.713, 1.665, -13.55], [-3.119, 4.064, -13.538], [-0.799, 5.436, -12.847], [-1.572, 1.862, -12.858], [-3.241, 6.769, -13.034], [-6.333, 5.576, -11.366], [1.623, 2.835, -11.231], [-0.034, 5.48, -10.614], [-1.626, 2.704, -10.644], [-3.222, 3.38, -10.092], [-3.093, 5.562, -10.665], [-0.266, 3.776, -10.086], [1.58, 1.017, -10.069], [-1.306, 6.48, -9.981], [3.226, 3.844, -10.018], [-3.187, 5.516, -7.584], [1.555, 0.947, -8.117], [3.193, 3.672, -8.097], [-1.543, 6.478, -8.037], [-0.021, 3.672, -8.068], [1.586, 2.77, -7.49], [0.0, 0.015, -7.455], [-1.591, 2.746, -7.444], [0.006, 5.502, -7.435], [-3.186, 3.626, -8.03], [-3.19, 5.524, -5.524], [-1.59, 2.757, -5.479], [0.002, 5.515, -5.47], [0.001, 0.008, -5.492], [1.597, 2.763, -5.507], [-4.776, 6.443, -4.897], [-3.187, 3.69, -4.891], [-1.599, 6.443, -4.897], [3.186, 3.679, -4.88], [0.005, 3.675, -4.878], [-4.783, 6.443, -2.917], [-3.188, 3.682, -2.917], [-1.594, 6.443, -2.917], [3.188, 3.682, -2.917], [0.0, 3.682, -2.917], [-3.188, 5.522, -2.277], [-1.594, 2.761, -2.277], [0.0, 5.522, -2.277], [0.0, 0.0, -2.277], [1.594, 2.761, -2.277], [-3.188, 5.522, -0.32], [-1.594, 2.761, -0.32], [0.0, 5.522, -0.32], [0.0, 0.0, -0.32], [1.594, 2.761, -0.32], [-4.783, 6.443, 0.32], [-3.188, 3.682, 0.32], [-1.594, 6.443, 0.32], [3.188, 3.682, 0.32], [0.0, 3.682, 0.32], [-4.783, 6.443, 2.277], [-3.188, 3.682, 2.277], [-1.594, 6.443, 2.277], [3.188, 3.682, 2.277], [0.0, 3.682, 2.277], [-3.188, 5.522, 2.917], [-1.594, 2.761, 2.917], [0.0, 5.522, 2.917], [0.0, 0.0, 2.917], [1.594, 2.761, 2.917], [-3.18, 5.529, 4.867], [-1.603, 2.766, 4.854], [-0.004, 5.537, 4.859], [0.008, -0.007, 4.858], [1.591, 2.756, 4.854], [-4.779, 6.436, 5.521], [-3.194, 3.691, 5.526], [-1.593, 6.446, 5.558], [3.192, 3.677, 5.483], [-0.006, 3.692, 5.484], [3.196, 3.664, 7.402], [-0.018, 3.705, 7.403], [-4.777, 6.427, 7.459], [-3.201, 3.699, 7.467], [-1.582, 6.453, 7.515], [1.571, 2.771, 8.017], [-1.599, 2.743, 8.032], [-0.005, 0.028, 8.148], [0.02, 5.51, 8.157], [-3.184, 5.531, 8.21], [1.478, 2.822, 9.905], [-1.601, 2.634, 9.925], [-0.032, 0.135, 10.105], [0.1, 5.438, 10.119], [-3.11, 5.581, 10.381], [3.05, 3.613, 10.727], [-0.117, 3.601, 10.744], [-1.321, 6.609, 10.768], [1.523, 1.091, 10.818], [-3.073, 3.554, 10.831], [2.048, 2.472, 12.64], [-1.623, 3.362, 12.662], [-0.684, 6.993, 12.788], [-3.016, 5.649, 13.486], [-0.329, 1.058, 13.492], [0.733, 4.76, 13.516], [-4.863, 6.14, 14.97], [2.618, 4.309, 14.975], [-1.154, 5.185, 14.993], [-3.526, 3.827, 15.732], [-2.492, 7.498, 15.732], [0.225, 2.926, 15.734], [-1.664, 3.369, 17.829], [2.06, 2.46, 17.834], [-0.61, 7.048, 17.825], [-2.981, 5.674, 17.85], [0.729, 4.752, 17.854], [-0.34, 1.068, 17.84], [-1.129, 5.206, 19.946], [2.59, 4.294, 19.952], [-4.856, 6.128, 19.924], [-3.512, 3.82, 20.708], [0.213, 2.905, 20.724], [-2.471, 7.528, 20.672], [-1.63, 3.373, 22.259], [2.108, 2.472, 22.277], [-0.611, 7.053, 22.154], [0.738, 4.739, 22.904], [-0.279, 1.106, 22.905], [-2.993, 5.652, 22.854]]}, "structure_relaxed_in_r2scan": {"lattice_angstrom": [[4.783, 2.761, 0.0], [-6.377, 5.523, 0.0], [1.128, -0.731, 38.552]], "species": ["Si", "Si", "Si", "Zr", "Si", "Si", "Si", "Zr", "Zr", "Si", "Si", "N", "Zr", "N", "N", "N", "N", "N", "Ga", "Ga", "Ga", "Ga", "N", "N", "N", "N", "Ga", "Ga", "Ga", "Ga", "Ga", "Ga", "N", "N", "N", "N", "N", "Ga", "Ga", "Ga", "Ga", "Ga", "N", "N", "N", "N", "N", "Ga", "Ga", "Ga", "Ga", "Ga", "N", "N", "N", "N", "N", "Ga", "Ga", "Ga", "Ga", "Ga", "N", "N", "N", "N", "N", "Ga", "Ga", "Ga", "Ga", "Ga", "N", "N", "N", "N", "N", "Ga", "Ga", "Ga", "Ga", "Ga", "N", "N", "N", "N", "N", "Ga", "Ga", "Ga", "Ga", "Zr", "N", "N", "N", "N", "N", "Zr", "Zr", "Zr", "Si", "Si", "Si", "Si", "Si", "Si", "Zr", "Zr", "Zr", "Si", "Si", "Si", "Si", "Si", "Si", "Zr", "Zr", "Zr", "Si", "Si", "Si", "Si", "Si", "Si", "Zr", "Zr", "Zr"], "cartesian_positions_angstrom": [[-1.074, 7.595, -13.994], [1.131, 4.111, -13.863], [0.741, 1.707, -13.615], [-3.102, 4.07, -13.544], [-0.818, 5.418, -12.855], [-1.532, 1.877, -12.878], [-3.255, 6.782, -13.067], [-6.366, 5.594, -11.393], [1.599, 2.829, -11.302], [-0.046, 5.483, -10.636], [-1.618, 2.708, -10.676], [-3.232, 3.377, -10.068], [-3.085, 5.554, -10.707], [-0.275, 3.784, -10.061], [1.606, 1.022, -10.087], [-1.314, 6.484, -9.969], [3.215, 3.842, -10.038], [-3.187, 5.518, -7.54], [1.56, 0.949, -8.161], [3.186, 3.675, -8.131], [-1.542, 6.477, -8.054], [-0.026, 3.674, -8.089], [1.582, 2.772, -7.481], [-0.002, 0.02, -7.453], [-1.595, 2.748, -7.436], [0.005, 5.501, -7.415], [-3.193, 3.627, -8.055], [-3.192, 5.524, -5.536], [-1.593, 2.756, -5.491], [0.0, 5.514, -5.475], [-0.0, 0.011, -5.506], [1.594, 2.762, -5.521], [-4.777, 6.444, -4.883], [-3.187, 3.689, -4.876], [-1.602, 6.445, -4.882], [3.184, 3.678, -4.869], [0.003, 3.673, -4.864], [-4.783, 6.443, -2.917], [-3.188, 3.682, -2.917], [-1.594, 6.443, -2.917], [3.188, 3.682, -2.917], [0.0, 3.682, -2.917], [-3.188, 5.522, -2.277], [-1.594, 2.761, -2.277], [0.0, 5.522, -2.277], [0.0, 0.0, -2.277], [1.594, 2.761, -2.277], [-3.188, 5.522, -0.32], [-1.594, 2.761, -0.32], [0.0, 5.522, -0.32], [0.0, 0.0, -0.32], [1.594, 2.761, -0.32], [-4.783, 6.443, 0.32], [-3.188, 3.682, 0.32], [-1.594, 6.443, 0.32], [3.188, 3.682, 0.32], [0.0, 3.682, 0.32], [-4.783, 6.443, 2.277], [-3.188, 3.682, 2.277], [-1.594, 6.443, 2.277], [3.188, 3.682, 2.277], [0.0, 3.682, 2.277], [-3.188, 5.522, 2.917], [-1.594, 2.761, 2.917], [0.0, 5.522, 2.917], [0.0, 0.0, 2.917], [1.594, 2.761, 2.917], [-3.174, 5.524, 4.879], [-1.598, 2.764, 4.869], [0.002, 5.536, 4.875], [0.015, -0.011, 4.874], [1.598, 2.753, 4.87], [-4.77, 6.433, 5.511], [-3.186, 3.689, 5.521], [-1.588, 6.442, 5.547], [3.2, 3.676, 5.472], [0.001, 3.69, 5.473], [3.21, 3.666, 7.41], [-0.006, 3.702, 7.411], [-4.753, 6.418, 7.474], [-3.186, 3.705, 7.49], [-1.578, 6.443, 7.533], [1.586, 2.767, 7.992], [-1.583, 2.742, 8.02], [0.012, 0.022, 8.122], [0.031, 5.509, 8.137], [-3.169, 5.528, 8.213], [1.499, 2.828, 9.896], [-1.564, 2.629, 9.941], [-0.013, 0.121, 10.104], [0.116, 5.44, 10.128], [-3.09, 5.579, 10.482], [3.071, 3.597, 10.687], [-0.089, 3.604, 10.719], [-1.293, 6.612, 10.75], [1.529, 1.102, 10.766], [-3.045, 3.542, 10.766], [1.974, 2.466, 12.654], [-1.668, 3.372, 12.715], [-0.761, 6.969, 12.845], [-3.075, 5.65, 13.478], [-0.399, 1.048, 13.495], [0.682, 4.761, 13.524], [-4.919, 6.127, 14.958], [2.558, 4.314, 14.969], [-1.229, 5.186, 14.984], [-3.578, 3.833, 15.746], [-2.548, 7.494, 15.747], [0.152, 2.907, 15.739], [-1.72, 3.359, 17.842], [1.982, 2.436, 17.84], [-0.665, 7.052, 17.836], [-3.052, 5.668, 17.87], [0.661, 4.747, 17.865], [-0.374, 1.083, 17.857], [-1.197, 5.2, 19.965], [2.512, 4.291, 19.957], [-4.909, 6.13, 19.94], [-3.553, 3.81, 20.746], [0.137, 2.895, 20.773], [-2.525, 7.537, 20.699], [-1.695, 3.353, 22.304], [2.068, 2.465, 22.308], [-0.651, 7.062, 22.175], [0.663, 4.732, 22.908], [-0.317, 1.099, 22.878], [-3.026, 5.647, 22.841]]}}], "notes_on_the_results": {"notes": ["in cell 1 one or more of the contact's atoms have at least four N neighbours, as in their nitride, which the mixed layer's thickness can miss; the barrier is that of this reacted interface", "in cell 1 the two interfaces together hold much more N than the semiconductor's formula gives, as the search could add and remove atoms; a real contact with less N to draw on could have another barrier", "the search could add or remove atoms at the chemical potentials given, as if from a reservoir, and the interface energy includes what that gained; had the two crystals been their only source, with pure elements left over, the same cells would give 1.49 J/m², or less if those elements reacted in turn"]}, "run_times": ["structure search with the learned potential PET-MAD (127 atoms): 633 s on 16 vCPUs (AMD EPYC).", "r²SCAN relaxation in our DFT code (127 atoms): 202 s on 16 vCPUs (AMD EPYC).", "r²SCAN single point in our DFT code (127 atoms): 512 s on 16 vCPUs (AMD EPYC)."]}